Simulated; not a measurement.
{"formula": "NiPt6Sn", "space_group": "P4/mmm", "property": "electric field gradients and quadrupole couplings", "method": {"name": "r²SCAN", "program": "our DFT code", "known_error": "These runs use our DFT code's usual PAW data, as the ground state did."}, "notes": ["The gradients are for atoms at rest. Vzz is the tensor's principal value of largest size. A coupling is the size of eQVzz/h, for the isotope's tabulated quadrupole moment Q (Stone, IAEA, INDC(NDS)-0833, 2021). A site's number counts its element's sites in the structure's order.", "Spin–orbit coupling is left out, which can move the gradients at and beside Pt and Sn. In our tests it moved some heavy elements' by next to nothing, and Bi's in Bi₂Se₃ by over half.", "The remaining notes are on the crystal's structure and ground state.", "r²SCAN can give a metal moments that are too large, or that the real one lacks, and can choose the wrong order."], "caution": "Some of these results are doubtful; see the notes after them.", "values": {"sites": {"Ni": {"Vzz_1e21_V_per_m2": 2.65, "asymmetry": 0.47, "isotope": "61Ni", "quadrupole_coupling_size_MHz": 10.4, "highest_NQR_line_MHz": 5.39}, "Pt1": {"Vzz_1e21_V_per_m2": -5.37, "asymmetry": 0.09, "Vzz_axis": "along c"}, "Pt2": {"Vzz_1e21_V_per_m2": -14.9, "asymmetry": 0.24, "Vzz_axis": "along c"}, "Pt3": {"Vzz_1e21_V_per_m2": -10.4, "asymmetry": 0.12, "Vzz_axis": "at right angles to c"}, "Sn": {"Vzz_1e21_V_per_m2": -2.22, "asymmetry": 0.23}}}, "structure": {"cell": {"a": 3.957, "c": 7.872}, "sites": [["Ni", "1a", 0, 0, 0], ["Pt", "1c", 0.5, 0.5, 0], ["Pt", "1d", 0.5, 0.5, 0.5], ["Pt", "4i", 0, 0.5, 0.2382], ["Sn", "1b", 0, 0, 0.5]], "relaxed_in": "r²SCAN", "starting_structure": "a calculated one from the Alexandria database"}, "ground_state": {"method": "r²SCAN", "program": "our DFT code", "energy_above_hull_meV_per_atom": 44, "magnetic_order": "antiferromagnetic"}, "notes_on_the_results": {"notes": ["By Löwdin's projections in our DFT code, Pt1's d orbitals hold 8.97 electrons, and dxy + dx²−y² − (dxz + dyz)/2 − dz² is +0.09, with z along the axis of Vzz; Pt2's d orbitals hold 9.07 electrons, and dxy + dx²−y² − (dxz + dyz)/2 − dz² is +0.01, with z along the axis of Vzz; Pt3's d orbitals hold 9.01 electrons, and dxy + dx²−y² − (dxz + dyz)/2 − dz² is +0.06, with z along the axis of Vzz. These counts move charge from anions to cations, so they compare only between sites with like neighbours, and to about 0.03 electron. A positive imbalance makes Vzz more positive, but uneven p orbitals, which aren't counted, often outweigh it.", "The gradient at Pt1, Pt2 and Pt3 is what is left of large parts that cancel.", "The gradient at Ni is less sure than the known error says. In our repeats of gradients over 0.3 × 10²¹ V/m² that passed our other checks, our DFT code's and VASP's sizes differed by over a quarter at 17 of 48 sites of Ni, against 4% of the sites of most other elements.", "At Ni and Sn, a coarser mesh of k-points may change the gradient by up to a quarter, or by 0.04 × 10²¹ V/m² where it is small.", "We haven't compared a gradient at Pt1, Pt2 and Pt3 with measurement, so the known error doesn't cover it.", "The gradients are those of the magnetic state, whose order, uneven filling of the orbitals or slight distortion can give a site a gradient or an asymmetry that the structure's symmetry forbids. Where it makes a site's atoms differ, the largest is given. Vzz runs from −10.4 to −9.5 at Pt3. An NQR line leaves out the hyperfine field of that order, which would split it.", "The remaining notes are on the crystal's structure and ground state.", "In its magnetic order, a distortion strains the crystal by up to 0.9% and shifts atoms by up to 0.04 Å, which is averaged out in the structure that is given."]}, "run_times": {"this_property": ["Our DFT code, r²SCAN single point with electric field gradients (16 atoms, 704 k-points, spin-polarised): 3.9 min on 16 vCPUs (Intel Xeon).", "Our DFT code, r²SCAN single point with electric field gradients on a coarser k-mesh as a check (16 atoms, 400 k-points, spin-polarised): 3.1 min on 16 vCPUs (Intel Xeon).", "Our DFT code, r²SCAN single point (16 atoms, 400 k-points, spin-polarised): 5.3 min on 16 vCPUs (AMD EPYC).", "Together these used 3.3 vCPU-hours."]}}